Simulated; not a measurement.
{"material": "amorphous SiO₂/largely crystalline HfO₂ with an oxide layer of 75% Sm and 25% Rb", "family": "dipole layers between amorphous silica and largely crystalline hafnia", "design": {"dopant": "Rb", "codopant": "Sm", "share": 75}, "added_cations_1e14_per_cm2": {"Rb": 1.81, "Sm": 5.44}, "method": "Learned potentials made this structure. NEP89 quenched the two films, and PET-MAD relaxed them, and then, with every mass set to 25 u, melted the middle of the stack at 5000 K, held it at 3200 K for 4.5 ps, cooled it to 1400 K in 9 ps and then to 100 K, and relaxed it. r²SCAN in our DFT code at 500 eV (PAW, Γ point, dipole correction) then relaxed it for up to 12 steps, towards 0.12 eV/Å. Atoms tagged 0 stayed where the potentials put them, and those tagged 2 moved as one body. The undoped stacks' and crystalline oxides' values were calculated beforehand in our DFT code, with the same PAW files. A threshold shift is the vacuum step of a blank, which is the same stack with a layer of HfO₂, less this stack's. The learned potential is poor for open 4f shells, so it melted Y in place of Sm, and only the DFT relaxation tells the two apart. There Sm is trivalent, with its 4f electrons held in the core, so their levels are left out of the gap.", "check_against_measurements": "This method missed its check: for six elements, differences between mean shifts were 0.32 V off, where 0.25 was allowed and predicting no change gives 0.44. That supports a large change's direction, and not its size. The other quantities are unchecked. No measured shift was compared for Rb. No measured shift was compared for Sm.", "limits": "There is no silicon channel, gate metal or fixed charge, and the layer was put at the interface by hand. The potentials have no explicit long-range electrostatics. PET-MAD's energies favour large dipoles more than r²SCAN's do, so it probably exaggerates differences between layers. The slab's free faces can set its gap. The melt's height is fixed by an assumed volume for each oxide, which the added thickness mostly repeats.", "note": "This is one small glass. Its step scatters from glass to glass by 0.6 to 1.2 V, depending on the layer, so only the mean of many is a prediction. A state's shares are as our DFT code divides it among the atoms, and another division would give other shares.", "caution": "Some of these results are doubtful; see the notes after them.", "zero_of_the_shifts": "The blank only adds HfO₂ to HfO₂, which should shift nothing, yet its vacuum step lies 0.26 ± 0.05 V from that of the stack with no layer, for an unknown cause. So the zero of these shifts is unsure by about that much, and those from the blank were mostly more negative than the measured ones.", "threshold_shift_of_all_cells_V": {"mean": -0.799, "standard_error": 0.088, "cells": 126, "mean_from_the_stack_with_no_layer": -0.53}, "r2SCAN": {"vacuum_step_hafnia_less_silica_eV": -3.052, "slab_gap_eV": 2.097, "highest_filled_state_shares": {"Si": 0.04, "O": 0.96, "Hf": 0.0, "Sm": 0.01, "Rb": 0.0}, "lowest_empty_state_shares": {"Si": 0.0, "O": 0.43, "Hf": 0.57, "Sm": 0.0, "Rb": 0.0}, "threshold_shift_V": 1.077, "largest_force_left_eV_per_angstrom": 0.065, "dopants": {"Rb": {"effective_coordination_number": 6.9, "oxygen_bond_angstrom": 3.004, "share_of_its_oxygens_on_Si": 0.54, "share_of_its_oxygens_on_Hf": 0.54}, "Sm": {"effective_coordination_number": 4.7, "oxygen_bond_angstrom": 2.287, "share_of_its_oxygens_on_Si": 0.53, "share_of_its_oxygens_on_Hf": 0.57}}, "Si_O_Si_bridges": 41, "oxygens_on_one_Si": 14, "O_O_bonds": 0}, "structure_from_the_learned_potentials": {"cell_angstrom": [10.5, 10.5, 30.0], "elements": "Si Si O O O Si O Si Si O O Si O O Si O O O O O O Si O O Si Si Si Si O O O Si O O O O Si O Si O O O O O Si O O O Si O O Si O Si O O Si O O O Si O Si O O O O O Si O Si O O O O Hf O Hf O Hf O O Hf O Hf Hf O O Hf O O O Hf O Hf O Hf O O O Hf O Hf O Hf Hf O Hf O O O O O O O O O O O O Hf O O O O Hf Hf O O Hf O O O Hf Hf Hf O Hf O O Hf O O O Sm Rb Sm Sm Rb Sm Sm O O O O O O O O O Sm O", "tags": "011011000100011110110110101111011001110111111100100100111010000011000100212111112222122221121212211111221112212111212121221212121222212221112211111111111111111111", "positions_angstrom": [[5.265, 9.789, 6.536], [7.378, 5.875, 9.598], [10.427, 4.024, 13.756], [4.364, 3.748, 6.941], [8.504, 5.435, 10.683], [1.02, 4.924, 12.945], [2.082, 4.79, 7.592], [4.171, 7.804, 8.55], [0.012, 1.104, 7.263], [6.106, 1.31, 13.191], [4.382, 6.175, 8.269], [0.307, 8.926, 6.272], [2.952, 1.602, 7.746], [1.332, 6.211, 13.863], [9.016, 8.754, 11.638], [0.636, 0.758, 11.719], [6.416, 3.017, 11.213], [5.263, 8.869, 7.914], [9.63, 3.144, 11.269], [8.234, 10.135, 11.549], [6.665, 4.502, 9.062], [3.375, 9.602, 10.892], [1.774, 2.899, 9.504], [0.81, 10.486, 6.375], [0.992, 10.036, 12.641], [8.231, 9.89, 6.509], [2.677, 6.795, 14.58], [8.081, 7.254, 14.087], [2.449, 4.157, 12.716], [4.768, 9.938, 11.76], [0.596, 0.721, 8.761], [6.39, 2.892, 12.802], [1.269, 10.414, 14.241], [3.448, 6.298, 5.9], [4.139, 8.991, 5.61], [8.118, 7.647, 12.46], [4.678, 0.576, 12.966], [7.902, 2.08, 9.219], [2.056, 1.378, 9.079], [2.315, 9.269, 12.027], [9.384, 8.276, 10.102], [3.818, 7.106, 13.512], [6.312, 6.833, 10.347], [1.141, 5.358, 17.925], [9.859, 4.562, 10.628], [3.598, 1.74, 12.569], [1.498, 8.148, 5.481], [10.365, 4.466, 9.068], [8.914, 4.139, 14.348], [6.758, 9.815, 5.85], [2.825, 8.132, 7.691], [6.654, 2.966, 9.585], [8.307, 6.558, 8.361], [2.994, 7.885, 6.084], [3.851, 8.246, 10.1], [2.924, 0.319, 9.945], [3.519, 3.176, 13.375], [8.932, 0.849, 6.9], [10.348, 8.871, 12.584], [9.318, 9.075, 5.582], [3.603, 5.219, 7.161], [0.397, 2.699, 7.153], [4.455, 2.186, 7.548], [5.073, 0.924, 6.711], [5.072, 3.731, 13.376], [0.481, 5.38, 11.501], [5.297, 2.321, 8.947], [10.45, 8.149, 7.69], [1.056, 3.74, 8.261], [8.918, 3.606, 15.858], [9.045, 8.014, 8.52], [8.076, 9.159, 7.942], [2.065, 5.648, 24.46], [3.894, 0.346, 19.419], [9.06, 5.648, 24.456], [0.33, 8.636, 19.919], [3.765, 8.283, 18.269], [3.939, 8.825, 20.095], [0.302, 0.338, 19.364], [7.33, 0.131, 20.283], [9.054, 2.839, 24.516], [2.059, 0.398, 24.466], [0.311, 1.69, 24.094], [0.315, 0.436, 22.51], [10.48, 2.045, 20.691], [9.067, 9.527, 22.996], [9.065, 0.399, 24.467], [0.311, 3.162, 22.707], [3.812, 6.938, 24.092], [6.865, 2.87, 18.175], [5.744, 9.489, 20.919], [5.562, 8.088, 24.519], [5.421, 1.441, 18.212], [5.558, 0.398, 24.452], [2.393, 7.048, 17.533], [7.32, 0.431, 22.51], [2.063, 4.276, 22.988], [6.707, 10.43, 18.433], [2.091, 6.811, 19.926], [2.198, 4.367, 20.878], [7.238, 3.53, 20.029], [2.131, 10.252, 17.01], [9.058, 4.273, 22.99], [7.298, 5.684, 22.51], [0.552, 5.25, 19.841], [3.893, 2.18, 20.738], [9.212, 4.051, 20.914], [5.555, 4.278, 22.992], [2.065, 2.84, 24.516], [0.676, 8.237, 18.041], [2.062, 8.09, 24.518], [3.133, 5.774, 15.82], [1.442, 2.158, 16.965], [5.904, 1.721, 20.392], [7.317, 8.408, 22.707], [9.78, 6.859, 20.108], [5.558, 5.646, 24.47], [8.873, 9.3, 20.75], [3.8, 0.429, 22.504], [1.995, 1.681, 20.746], [5.563, 9.519, 22.989], [5.555, 2.838, 24.516], [2.068, 7.916, 15.646], [3.813, 8.404, 22.699], [8.547, 1.735, 20.08], [3.807, 1.689, 24.086], [3.842, 5.584, 20.198], [3.809, 3.152, 22.691], [5.104, 7.094, 20.455], [7.312, 6.937, 24.094], [0.315, 8.408, 22.697], [0.317, 5.685, 22.505], [7.305, 3.158, 22.697], [2.038, 1.014, 18.544], [0.315, 6.942, 24.088], [2.064, 9.526, 22.99], [3.817, 5.681, 22.508], [2.777, 0.788, 15.436], [5.264, 4.096, 20.855], [2.064, 9.263, 20.85], [7.308, 1.692, 24.088], [9.067, 8.088, 24.519], [3.811, 5.462, 18.262], [0.34, 3.171, 19.153], [2.721, 3.94, 16.961], [6.934, 10.118, 15.461], [9.583, 2.227, 17.298], [9.343, 1.217, 10.571], [6.324, 5.487, 16.528], [5.567, 7.558, 12.302], [0.133, 9.205, 15.938], [4.394, 1.331, 16.601], [6.491, 7.454, 14.289], [8.431, 5.681, 14.269], [7.75, 3.307, 13.534], [9.442, 0.361, 16.52], [8.968, 8.135, 15.077], [4.185, 10.374, 14.316], [7.282, 5.37, 19.388], [3.012, 2.822, 14.885], [7.475, 7.03, 20.593], [3.628, 2.726, 18.817]]}, "structure_after_r2SCAN": {"cell_angstrom": [10.5, 10.5, 30.0], "elements": "Si Si O O O Si O Si Si O O Si O O Si O O O O O O Si O O Si Si Si Si O O O Si O O O O Si O Si O O O O O Si O O O Si O O Si O Si O O Si O O O Si O Si O O O O O Si O Si O O O O Hf O Hf O Hf O O Hf O Hf Hf O O Hf O O O Hf O Hf O Hf O O O Hf O Hf O Hf Hf O Hf O O O O O O O O O O O O Hf O O O O Hf Hf O O Hf O O O Hf Hf Hf O Hf O O Hf O O O Sm Rb Sm Sm Rb Sm Sm O O O O O O O O O Sm O", "tags": "011011000100011110110110101111011001110111111100100100111010000011000100212111112222122221121212211111221112212111212121221212121222212221112211111111111111111111", "positions_angstrom": [[5.265, 9.789, 6.536], [7.416, 5.848, 9.573], [10.594, 3.802, 13.708], [4.364, 3.748, 6.941], [8.516, 5.386, 10.673], [1.122, 4.774, 12.893], [2.082, 4.79, 7.592], [4.171, 7.804, 8.55], [0.012, 1.104, 7.263], [6.244, 1.25, 13.09], [4.382, 6.175, 8.269], [0.307, 8.926, 6.272], [2.952, 1.602, 7.746], [1.468, 6.007, 13.883], [9.101, 8.649, 11.687], [0.681, 0.721, 11.706], [6.52, 2.979, 11.162], [5.263, 8.869, 7.914], [9.623, 3.078, 11.247], [8.216, 9.975, 11.741], [6.665, 4.502, 9.062], [3.434, 9.595, 10.832], [1.778, 2.899, 9.507], [0.81, 10.486, 6.375], [1.093, 10.003, 12.599], [8.231, 9.89, 6.509], [2.865, 6.614, 14.473], [8.199, 7.042, 14.063], [2.552, 4.047, 12.561], [4.88, 9.931, 11.609], [0.596, 0.721, 8.761], [6.497, 2.841, 12.738], [1.427, 10.344, 14.195], [3.448, 6.298, 5.9], [4.139, 8.991, 5.61], [8.303, 7.455, 12.46], [4.822, 0.531, 12.828], [7.916, 2.084, 9.107], [2.056, 1.378, 9.079], [2.428, 9.26, 12.013], [9.408, 8.316, 10.102], [3.9, 6.952, 13.332], [6.374, 6.843, 10.279], [1.461, 5.178, 17.811], [9.863, 4.503, 10.622], [3.748, 1.67, 12.386], [1.498, 8.148, 5.481], [10.365, 4.466, 9.068], [9.081, 3.957, 14.285], [6.758, 9.815, 5.85], [2.825, 8.132, 7.691], [6.676, 2.957, 9.522], [8.307, 6.558, 8.361], [2.994, 7.885, 6.084], [3.862, 8.212, 10.092], [2.936, 0.303, 9.916], [3.625, 3.074, 13.222], [8.932, 0.849, 6.9], [10.465, 8.814, 12.596], [9.318, 9.075, 5.582], [3.603, 5.219, 7.161], [0.397, 2.699, 7.153], [4.455, 2.186, 7.548], [5.073, 0.924, 6.711], [5.169, 3.649, 13.317], [0.483, 5.303, 11.521], [5.297, 2.321, 8.947], [10.45, 8.149, 7.69], [1.056, 3.74, 8.261], [9.044, 3.424, 15.789], [9.045, 8.014, 8.52], [8.076, 9.159, 7.942], [2.39, 5.415, 24.338], [4.199, 0.132, 19.302], [9.385, 5.415, 24.335], [0.642, 8.449, 19.813], [4.114, 8.081, 18.143], [4.261, 8.602, 19.961], [0.603, 0.112, 19.273], [7.629, -0.073, 20.121], [9.378, 2.605, 24.394], [2.384, 0.164, 24.344], [0.636, 1.456, 23.972], [0.64, 0.203, 22.389], [10.802, 1.833, 20.59], [9.392, 9.294, 22.875], [9.39, 0.166, 24.346], [0.635, 2.929, 22.586], [4.137, 6.704, 23.97], [7.143, 2.63, 18.075], [6.089, 9.233, 20.789], [5.887, 7.854, 24.398], [5.673, 1.242, 18.069], [5.883, 0.164, 24.331], [2.732, 6.858, 17.405], [7.645, 0.197, 22.388], [2.388, 4.042, 22.867], [6.965, 10.222, 18.298], [2.455, 6.562, 19.814], [2.539, 4.127, 20.774], [7.543, 3.293, 19.924], [2.497, 10.048, 16.943], [9.382, 4.04, 22.869], [7.623, 5.451, 22.388], [0.908, 5.049, 19.709], [4.195, 1.933, 20.642], [9.526, 3.796, 20.807], [5.88, 4.044, 22.871], [2.39, 2.606, 24.395], [1.013, 8.039, 17.963], [2.387, 7.857, 24.396], [3.424, 5.619, 15.684], [1.691, 1.901, 16.856], [6.221, 1.481, 20.283], [7.642, 8.175, 22.586], [10.14, 6.641, 19.974], [5.882, 5.412, 24.349], [9.185, 9.09, 20.633], [4.125, 0.195, 22.383], [2.305, 1.44, 20.67], [5.888, 9.286, 22.867], [5.88, 2.605, 24.395], [2.356, 7.755, 15.555], [4.138, 8.171, 22.578], [8.874, 1.513, 19.892], [4.132, 1.455, 23.964], [4.164, 5.336, 20.058], [4.134, 2.919, 22.57], [5.386, 6.862, 20.328], [7.636, 6.704, 23.972], [0.64, 8.175, 22.576], [0.642, 5.452, 22.383], [7.63, 2.925, 22.576], [2.315, 0.805, 18.436], [0.64, 6.708, 23.966], [2.389, 9.292, 22.869], [4.141, 5.448, 22.387], [2.957, 0.64, 15.344], [5.602, 3.871, 20.749], [2.391, 9.029, 20.735], [7.633, 1.458, 23.966], [9.392, 7.854, 24.398], [4.164, 5.283, 18.126], [0.736, 2.947, 19.08], [3.069, 3.7, 16.813], [7.165, 10.026, 15.227], [9.734, 2.03, 17.278], [9.267, 1.089, 10.548], [6.595, 5.211, 16.391], [5.696, 7.587, 12.231], [0.313, 8.957, 15.808], [4.618, 1.352, 16.465], [6.612, 7.204, 14.268], [8.675, 5.514, 14.238], [7.851, 3.215, 13.495], [9.612, 0.134, 16.466], [9.025, 7.943, 15.086], [4.364, 10.291, 14.173], [7.624, 5.097, 19.235], [3.099, 2.646, 14.7], [7.77, 6.869, 20.411], [3.955, 2.524, 18.758]]}, "notes_on_the_results": {"known_limit": "Where our DFT code holds a lanthanide's 4f shell in the core, it uses pslibrary's PAW files with an added f projector. That projector was set by agreement with VASP, so a repeat in VASP isn't wholly independent. "}, "run_times": ["melt and quench of 2 cells with the learned potential PET-MAD, 64 runs (162 atoms): 2,104 to 6,999 s each on 4 vCPUs (AMD EPYC, Intel Xeon).", "r²SCAN relaxation in our DFT code, 127 runs (162 atoms): 196 to 1,359 s each on 16 vCPUs (AMD EPYC, Intel Xeon).", "HSE06 single point in our DFT code, 4 runs (162 atoms): 490 to 1,117 s each on 16 vCPUs (AMD EPYC, Intel Xeon)."]}